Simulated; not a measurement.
{"formula": "LiNbSe2", "space_group": "P6_3/mmc", "property": "electric field gradients and quadrupole couplings", "method": {"name": "r²SCAN", "program": "dft", "known_error": "In our tests on 74 crystals, 83 quadrupole couplings of various elements lay typically 10% from the measured ones, and within 25% four times in five, though small ones can be far off."}, "notes": ["The gradients are for atoms at rest. Vzz is the tensor's principal value of largest size. A coupling is the size of eQVzz/h, for the isotope's tabulated quadrupole moment Q (Stone, IAEA, INDC(NDS)-0833, 2021)."], "values": {"sites": {"Li": {"Vzz_1e21_V_per_m2": -0.046, "asymmetry": 0.0, "isotope": "7Li", "quadrupole_coupling_size_MHz": 0.045, "highest_NQR_line_MHz": 0.022}, "Nb": {"Vzz_1e21_V_per_m2": -3.33, "asymmetry": 0.0, "Vzz_axis": "along c", "isotope": "93Nb", "quadrupole_coupling_size_MHz": 25.7, "highest_NQR_line_MHz": 4.29}, "Se": {"Vzz_1e21_V_per_m2": -3.96, "asymmetry": 0.0}}}, "structure": {"cell": {"a": 3.524, "c": 13.556}, "sites": [["Li", "2a", 0, 0, 0], ["Nb", "2b", 0, 0, 0.25], ["Se", "4f", "1/3", "2/3", 0.1277]], "relaxed_in": "r²SCAN", "starting_structure": "a calculated one from the Materials Project"}, "ground_state": {"method": "r²SCAN", "program": "dft", "energy_above_hull_meV_per_atom": 0, "magnetic_order": "none"}, "notes_on_the_results": {"notes": ["By Löwdin's projections, Nb's d orbitals hold 4.26 electrons, and dxy + dx²−y² − (dxz + dyz)/2 − dz² is 0.00, with z along the axis of Vzz. These counts move charge from anions to cations, so they compare only between sites with like neighbours, and to about 0.03 electron. A positive imbalance makes Vzz more positive, but uneven p orbitals, which aren't counted, often outweigh it.", "The remaining notes are on the crystal's structure and ground state.", "At its size, the gap in r²SCAN is typically 20 to 40% too narrow, by our tests, and can be under half the real one."]}, "run_times": {"this_property": ["r²SCAN single point with electric field gradients (8 atoms, 363 k-points): 12 s on 4 vCPUs (Intel Xeon).", "r²SCAN single point (8 atoms, 363 k-points): 4 s on 4 vCPUs (AMD EPYC).", "Together these used 64 vCPU-seconds."]}}